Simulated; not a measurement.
{"formula": "InGa3O6", "space_group": "P-1", "property": "point defect", "of": {"defect": "interstitial In"}, "method": {"name": "r²SCAN supercell at one k-point, searched from several starting structures in PBEsol, corrected for its size, and set against HSE06's band edges", "program": "VASP 6.6.1, with our DFT code for the band edges and the permittivity, and pydefect 0.10.1 for the correction", "known_error": "This sort of defect wasn't checked systematically, but donors' levels deeper than 0.1 eV were 0.4 eV from measured ones on average, and anion vacancies' 0.6 eV; formation energies were 0.5 eV off for Schottky and Frenkel pairs, nearly all in halides, and a like calculation of neutral oxygen vacancies was 0.8 eV off."}, "notes": ["Charges from +3 to +1 were calculated, in a supercell of 80 atoms whose images lie 9.7 Å apart. There, at one mean-value k-point, away from Γ, VASP relaxed six defect structures with PBEsol, and then, with r²SCAN, the best at each charge that the defect held. A relaxation stops, often at its first step in the second functional, once it is predicted to gain under 4 meV more in the first or 8 meV in the second, and that gain is counted. One that runs out of steps may have up to 50 meV left. The size correction (after Kumagai and Oba) uses a static permittivity of 9.4 to 12.1 by axis.", "The remaining notes are on the crystal's structure and ground state.", "The gap in r²SCAN is typically 20 to 30% too narrow, by our tests."], "caution": "Some of these results are doubtful; see the notes after them.", "structure": {"cell": {"a": 6.289, "b": 6.498, "c": 6.677, "alpha": 72, "beta": 61.95, "gamma": 75.79}, "sites": [["In", "2i", 0.0768, 0.3118, 0.195], ["Ga", "2i", 0.1081, 0.1729, 0.7089], ["Ga", "2i", 0.4052, 0.8117, 0.2941], ["Ga", "2i", 0.4222, 0.6883, 0.8169], ["O", "2i", 0.0628, 0.6664, 0.0614], ["O", "2i", 0.1295, 0.9665, 0.2635], ["O", "2i", 0.2392, 0.3233, 0.4042], ["O", "2i", 0.3013, 0.6778, 0.6035], ["O", "2i", 0.3683, 0.0101, 0.7688], ["O", "2i", 0.4555, 0.3527, 0.9321]], "relaxed_in": "r²SCAN", "starting_structure": "an ordered model of a disordered alloy, made by putting other elements into a structure from the Materials Project or the Crystallography Open Database and relaxing it with the learned potential PET-OMat"}, "values": {"host_band_gap_eV": 3.76, "stable_charges": null, "transition_levels": [{"charges": "+3/+2", "above_valence_band_eV": null, "below_conduction_band_eV": null}, {"charges": "+2/+1", "above_valence_band_eV": null, "below_conduction_band_eV": null}, {"charges": "+1/0", "above_valence_band_eV": 3.73, "below_conduction_band_eV": 0.03, "kind": "shallow donor"}], "formation_energy_with_fermi_level_at_valence_band_top_eV": {"+3": -4.43, "+2": null, "+1": 1.89, "0": 5.62}, "formation_energy_with_fermi_level_in_mid_gap_eV": null, "growth_for_these_energies": {"favours_the_defect": "most", "chemical_potentials_from_elements_at_0_K_eV": {"In": -0.01}, "in_equilibrium_with": ["the phases into which the crystal would decompose, in its place", "solid Ga₂O₃ from the Materials Project", "solid InO from Alexandria"]}, "opposite_growth": {"chemical_potentials_from_elements_at_0_K_eV": {"In": -2.99}, "in_equilibrium_with": ["the phases into which the crystal would decompose, in its place", "O₂ gas at 1000 K and 1 bar", "solid Ga₂O₃ from the Materials Project"], "adds_to_formation_energy_eV": 2.98}, "unpaired_electrons": {"+3": 0, "+2": 1, "+1": 0}}, "ground_state": {"method": "r²SCAN", "program": "our DFT code", "energy_above_hull_meV_per_atom": 12, "magnetic_order": "none"}, "notes_on_the_results": {"notes": ["Aligned by the mean electrostatic potential, HSE06's valence-band top lies 0.84 eV below r²SCAN's, and its conduction-band bottom 0.29 eV above r²SCAN's, whose gap is 2.63 eV with the supercell's settings. Unless it is said below, a deep level stays put while those edges move, so its depth changes by that edge's shift.", "The charges' crossing (+3/+1) lies 3.16 eV above the valence-band top. The level (+1/0) is shallow: no supercell had that charge, and a hydrogen-like model with a calculated band mass of 0.25 free-electron masses binds it by roughly 0.03 eV.", "At a charge of +3, it has 4 O at 1.98 to 2.16 Å, and 2 Ga atoms have moved 0.6 to 0.8 Å away from it. At a charge of +1, it has 4 O at 2.20 to 2.46 Å and 1 Ga at 2.64 Å, and one O atom has moved 1.1 Å away from it. At a charge of +2 the defect has the localised electron. 28% of its orbital is on one In, with 29% in all on three O nearby. The In's 4 bonds to O, of 1.98 to 2.16 Å, change by between −0.05 and +0.10 Å. The In moves 0.43 Å relative to those neighbours.", "These energies put the crystal 12 meV per atom above its competing phases of other formulas, which is within the functional's error, so it is taken as level with them, which narrows the chemical potentials' range or fixes them. From its element at 0 K, whatever else that would form, it costs 0.01 eV less.", "The following capture's numbers are only for information, and aren't settled, since the energy of one of its two charges isn't. At a charge of +2 the defect can capture a hole from the valence-band top, which frees 2.76 eV. The atoms then move, by 6.2 amu^½ Å in mass-weighted distance, and give 1.01 eV to phonons, so the emission peaks at 1.75 eV. Of that relaxation, 0.43 eV is the correction for the cell's size, mostly for the ions' polarisation beyond it. The motion and its forces are only those within the cell. By the forces that set off that motion, the phonons' mean energy is 61 meV, and so the Huang–Rhys factor is 17. That makes the band 0.59 eV wide at half its height in the cold, and 0.64 eV at 300 K. The two states' parabolas cross 0.75 eV up, which is the classical barrier to capture without light. Any error in HSE06's gap passes into these energies.", "No run was made at a charge of 0, so a deeper state there isn't ruled out. No run was made at a negative charge, since the search stops where PBEsol shows no level of the defect's own for more electrons, so such a state isn't ruled out.", "At a charge of +2 the electron is loosely trapped. In our tests such ones came out up to 1.1 eV deeper than in HSE06, so that charge's energy and levels aren't settled. That charge may be the lowest in mid-gap, so the energy there isn't settled.", "These numbers aren't settled, and are only for information. The charges that came out stable are +3, +2, +1 and 0. With the Fermi level at the valence-band top, the formation energy came out at −1.67 eV at a charge of +2. A localised carrier's energy is from an orbital of the distorted cell without it, and moves with its band edge from r²SCAN to HSE06. Counted from the valence-band top, the runs put the level (+3/+2) at 2.76 eV and the level (+2/+1) at 3.56 eV. In mid-gap the formation energy came out at 1.21 eV.", "O₂ is taken as no richer than at 1000 K and 1 bar, and all else is at 0 K. With the Fermi level less than 1.48 eV above the valence-band top its energy is below zero, so it would form until it had pushed the Fermi level back.", "The size correction reaches 2.5 eV, so the energy at a charge of +3 is less sure. Only its likeliest places were calculated, so a lower one may have been missed. Only the nearest neighbours are listed, so longer bonds may be left out. HSE06 often makes so wide a gap too narrow, by a few tenths of an eV or, in the widest, by over 2 eV, so levels may lie further from one edge or both than is given, and one just inside the true gap may be missed. The edges' error also passes into the formation energies of charged states, and of those with a shallow or localised carrier."]}, "run_times": {"this_property": ["Our DFT code, r²SCAN single point (20 atoms, 48 k-points): 10 s on 4 vCPUs (AMD EPYC).", "Our DFT code, HSE06 single point with band energies (20 atoms, 48 k-points, bands at 3 k-points): 2.9 min on 16 vCPUs (AMD EPYC).", "Our DFT code, r²SCAN single point with band energies (20 atoms, 100 k-points, bands at 4 k-points): 9 s on 16 vCPUs (AMD EPYC).", "Our DFT code, r²SCAN DFPT Γ-point phonons, permittivity and Born charges with their ground state (20 atoms, 80 k-points, 80-point k-mesh for the density and further k-points of its own for the field's response): 2.5 min on 16 vCPUs (AMD EPYC).", "pydefect, finite-size charge corrections, 15 runs: 2 to 6 s each on 4 vCPUs (AMD EPYC), summing to 50 s.", "Its runs, timed or not, include those on the perfect crystal, and any on an element, but not those behind its hull of competing phases."]}}